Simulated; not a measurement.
{"series": "Responses to fields and strains: AlN with n Zn on cation sites and n Hf on cation sites, in a cell of 48 formula units, as a film at -3% strain", "what_changes": "the number n", "about": "These values are gathered from the members' own records, and the series may have further members that aren't given here. A pair of members is compared in the methods that have both. The methods disagree on it if two put it in opposite orders, each by more than any stated margin, and it's otherwise too close to tell if one is within that margin. Signs are counted likewise. A percentage is null where the mean size is within the margin. Agreement between methods doesn't show that they're right.", "quantities": [{"quantity": "the wurtzite phase's static permittivity along c", "methods_and_checks": ["DFT, for one domain at 0 K, from structures that the learned potential PET-MAD proposed. Each functional has its own relaxations. Against measurements, the static permittivity of stress-free cells in r²SCAN+rVV10 had errors of −35 to +15% (9 values) in AlN and its alloys."], "members": [{"member": "n = 0 (Al48N48)", "r²SCAN+rVV10": 8.66, "r²SCAN": 8.69, "PBEsol": 9.24, "LDA": 9.0}, {"member": "n = 4 (Al40Zn4Hf4N48)", "r²SCAN+rVV10": 10.46, "r²SCAN": 10.52, "PBEsol": 11.16, "LDA": 10.87}, {"member": "n = 8 (Al32Zn8Hf8N48)", "r²SCAN+rVV10": 11.52, "r²SCAN": 11.5, "PBEsol": 12.26, "LDA": 12.1}], "agreement": {"margin": 0.05, "all methods": {"on_each_member's_sign": {"agree": 3, "disagree": 0}, "on_each_pair's_order": {"agree": 3, "disagree": 0}}, "r²SCAN against r²SCAN+rVV10": {"on_each_member's_sign": {"agree": 3, "disagree": 0}, "on_each_pair's_order": {"agree": 3, "disagree": 0}, "mean_difference": 0.0233, "mean_absolute_difference_as_percent_of_the_mean_size": 0.4, "mean_absolute_difference_in_changes_between_members_as_percent_of_their_mean_size": 2.8}, "PBEsol against r²SCAN+rVV10": {"on_each_member's_sign": {"agree": 3, "disagree": 0}, "on_each_pair's_order": {"agree": 3, "disagree": 0}, "mean_difference": 0.673, "mean_absolute_difference_as_percent_of_the_mean_size": 6.6, "mean_absolute_difference_in_changes_between_members_as_percent_of_their_mean_size": 5.6}, "LDA against r²SCAN+rVV10": {"on_each_member's_sign": {"agree": 3, "disagree": 0}, "on_each_pair's_order": {"agree": 3, "disagree": 0}, "mean_difference": 0.443, "mean_absolute_difference_as_percent_of_the_mean_size": 4.3, "mean_absolute_difference_in_changes_between_members_as_percent_of_their_mean_size": 8.4}}}, {"quantity": "the wurtzite phase's e33, in C/m²", "methods_and_checks": ["DFT, for one domain at 0 K, from structures that the learned potential PET-MAD proposed. Each functional has its own relaxations. Against measurements, the constants e of stress-free cells in r²SCAN+rVV10 had errors of −13 to +24% (14 values) in AlN and its alloys."], "members": [{"member": "n = 0 (Al48N48)", "r²SCAN+rVV10": 1.03, "r²SCAN": 0.98, "PBEsol": 1.08, "LDA": 1.14}, {"member": "n = 4 (Al40Zn4Hf4N48)", "r²SCAN+rVV10": 1.24, "r²SCAN": 1.19, "PBEsol": 1.31, "LDA": 1.38}, {"member": "n = 8 (Al32Zn8Hf8N48)", "r²SCAN+rVV10": 1.4, "r²SCAN": 1.3, "PBEsol": 1.45, "LDA": 1.58}], "agreement": {"margin": 0.015, "all methods": {"on_each_member's_sign": {"agree": 3, "disagree": 0}, "on_each_pair's_order": {"agree": 3, "disagree": 0}}, "r²SCAN against r²SCAN+rVV10": {"on_each_member's_sign": {"agree": 3, "disagree": 0}, "on_each_pair's_order": {"agree": 3, "disagree": 0}, "mean_difference": -0.0667, "mean_absolute_difference_as_percent_of_the_mean_size": 5.4, "mean_absolute_difference_in_changes_between_members_as_percent_of_their_mean_size": 13.5}, "PBEsol against r²SCAN+rVV10": {"on_each_member's_sign": {"agree": 3, "disagree": 0}, "on_each_pair's_order": {"agree": 3, "disagree": 0}, "mean_difference": 0.0567, "mean_absolute_difference_as_percent_of_the_mean_size": 4.6, "mean_absolute_difference_in_changes_between_members_as_percent_of_their_mean_size": 5.4}, "LDA against r²SCAN+rVV10": {"on_each_member's_sign": {"agree": 3, "disagree": 0}, "on_each_pair's_order": {"agree": 3, "disagree": 0}, "mean_difference": 0.143, "mean_absolute_difference_as_percent_of_the_mean_size": 11.7, "mean_absolute_difference_in_changes_between_members_as_percent_of_their_mean_size": 18.9}}}, {"quantity": "the wurtzite phase's d33 with its plane clamped, in pm/V", "methods_and_checks": ["DFT, for one domain at 0 K, from structures that the learned potential PET-MAD proposed. Each functional has its own relaxations. Against measurements, the constants d of stress-free cells in r²SCAN+rVV10 had errors of −22 to +28% (9 values) in AlN and its alloys."], "members": [{"member": "n = 0 (Al48N48)", "r²SCAN+rVV10": 2.17, "r²SCAN": 2.08, "PBEsol": 2.45, "LDA": 2.47}, {"member": "n = 4 (Al40Zn4Hf4N48)", "r²SCAN+rVV10": 3.08, "r²SCAN": 2.97, "PBEsol": 3.5, "LDA": 3.51}, {"member": "n = 8 (Al32Zn8Hf8N48)", "r²SCAN+rVV10": 4.14, "r²SCAN": 3.85, "PBEsol": 4.61, "LDA": 4.79}], "agreement": {"margin": 0.05, "all methods": {"on_each_member's_sign": {"agree": 3, "disagree": 0}, "on_each_pair's_order": {"agree": 3, "disagree": 0}}, "r²SCAN against r²SCAN+rVV10": {"on_each_member's_sign": {"agree": 3, "disagree": 0}, "on_each_pair's_order": {"agree": 3, "disagree": 0}, "mean_difference": -0.163, "mean_absolute_difference_as_percent_of_the_mean_size": 5.2, "mean_absolute_difference_in_changes_between_members_as_percent_of_their_mean_size": 10.2}, "PBEsol against r²SCAN+rVV10": {"on_each_member's_sign": {"agree": 3, "disagree": 0}, "on_each_pair's_order": {"agree": 3, "disagree": 0}, "mean_difference": 0.39, "mean_absolute_difference_as_percent_of_the_mean_size": 12.5, "mean_absolute_difference_in_changes_between_members_as_percent_of_their_mean_size": 9.6}, "LDA against r²SCAN+rVV10": {"on_each_member's_sign": {"agree": 3, "disagree": 0}, "on_each_pair's_order": {"agree": 3, "disagree": 0}, "mean_difference": 0.46, "mean_absolute_difference_as_percent_of_the_mean_size": 14.7, "mean_absolute_difference_in_changes_between_members_as_percent_of_their_mean_size": 17.8}}}, {"quantity": "the wurtzite phase's thickness coupling kt², in %", "methods_and_checks": ["DFT, for one domain at 0 K, from structures that the learned potential PET-MAD proposed. Each functional has its own relaxations. Against measurements, the coupling of stress-free cells in r²SCAN+rVV10 had errors of −4 to +94% (7 values) in AlN and its alloys."], "members": [{"member": "n = 0 (Al48N48)", "r²SCAN+rVV10": 2.8, "r²SCAN": 2.6, "PBEsol": 3.1, "LDA": 3.4}, {"member": "n = 4 (Al40Zn4Hf4N48)", "r²SCAN+rVV10": 3.9, "r²SCAN": 3.6, "PBEsol": 4.4, "LDA": 4.8}, {"member": "n = 8 (Al32Zn8Hf8N48)", "r²SCAN+rVV10": 5.4, "r²SCAN": 4.7, "PBEsol": 5.8, "LDA": 6.6}], "agreement": {"margin": 0.15, "all methods": {"on_each_member's_sign": {"agree": 3, "disagree": 0}, "on_each_pair's_order": {"agree": 3, "disagree": 0}}, "r²SCAN against r²SCAN+rVV10": {"on_each_member's_sign": {"agree": 3, "disagree": 0}, "on_each_pair's_order": {"agree": 3, "disagree": 0}, "mean_difference": -0.4, "mean_absolute_difference_as_percent_of_the_mean_size": 9.9, "mean_absolute_difference_in_changes_between_members_as_percent_of_their_mean_size": 19.2}, "PBEsol against r²SCAN+rVV10": {"on_each_member's_sign": {"agree": 3, "disagree": 0}, "on_each_pair's_order": {"agree": 3, "disagree": 0}, "mean_difference": 0.4, "mean_absolute_difference_as_percent_of_the_mean_size": 9.9, "mean_absolute_difference_in_changes_between_members_as_percent_of_their_mean_size": 7.7}, "LDA against r²SCAN+rVV10": {"on_each_member's_sign": {"agree": 3, "disagree": 0}, "on_each_pair's_order": {"agree": 3, "disagree": 0}, "mean_difference": 0.9, "mean_absolute_difference_as_percent_of_the_mean_size": 22.3, "mean_absolute_difference_in_changes_between_members_as_percent_of_their_mean_size": 23.1}}}, {"quantity": "the wurtzite phase's C33, in GPa", "methods_and_checks": ["DFT, for one domain at 0 K, from structures that the learned potential PET-MAD proposed. Each functional has its own relaxations. Against measurements, the stiffness of stress-free cells in r²SCAN+rVV10 had errors of −16 to +14% (19 values) in AlN and its alloys."], "members": [{"member": "n = 0 (Al48N48)", "r²SCAN+rVV10": 475.0, "r²SCAN": 473.0, "PBEsol": 441.0, "LDA": 463.0}, {"member": "n = 4 (Al40Zn4Hf4N48)", "r²SCAN+rVV10": 402.0, "r²SCAN": 400.0, "PBEsol": 374.0, "LDA": 392.0}, {"member": "n = 8 (Al32Zn8Hf8N48)", "r²SCAN+rVV10": 337.0, "r²SCAN": 336.0, "PBEsol": 314.0, "LDA": 329.0}], "agreement": {"margin": 1.5, "all methods": {"on_each_member's_sign": {"agree": 3, "disagree": 0}, "on_each_pair's_order": {"agree": 3, "disagree": 0}}, "r²SCAN against r²SCAN+rVV10": {"on_each_member's_sign": {"agree": 3, "disagree": 0}, "on_each_pair's_order": {"agree": 3, "disagree": 0}, "mean_difference": -1.67, "mean_absolute_difference_as_percent_of_the_mean_size": 0.4, "mean_absolute_difference_in_changes_between_members_as_percent_of_their_mean_size": 0.7}, "PBEsol against r²SCAN+rVV10": {"on_each_member's_sign": {"agree": 3, "disagree": 0}, "on_each_pair's_order": {"agree": 3, "disagree": 0}, "mean_difference": -28.3, "mean_absolute_difference_as_percent_of_the_mean_size": 7.0, "mean_absolute_difference_in_changes_between_members_as_percent_of_their_mean_size": 8.0}, "LDA against r²SCAN+rVV10": {"on_each_member's_sign": {"agree": 3, "disagree": 0}, "on_each_pair's_order": {"agree": 3, "disagree": 0}, "mean_difference": -10.0, "mean_absolute_difference_as_percent_of_the_mean_size": 2.5, "mean_absolute_difference_in_changes_between_members_as_percent_of_their_mean_size": 2.9}}}]}